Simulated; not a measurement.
{"formula": "NiGaV3Se8", "space_group": "R3m", "property": "lattice thermal conductivity", "of": {"temperature_K": 300}, "method": {"name": "the phonons' Boltzmann equation with three-phonon, four-phonon and isotope scattering but none by electrons or spins, and wave-like tunnelling between branches, on forces from r²SCAN", "program": "The DFT code, phono3py 4.13 and FourPhonon 1.3, with our own scripts for the force constants", "known_error": "In our test of r²SCAN near 300 K on 44 crystals that are bonded in three dimensions, it lay typically 13% above single crystals' measured values and 50% above polycrystals', and one in ten was off by a factor of 2. None of those was a metal or a magnet, or held hydrogen."}, "notes": ["The crystal is taken as perfectly ordered, and any mixing of its elements on one kind of site, as in a solid solution, would usually lower the conductivity, and greatly if their masses differ widely.", "The conductivity is a mean over directions, for the perfect lattice as it is at 0 K, whether or not that survives to this temperature.", "The force constants were fitted to the forces in 54 randomly displaced supercells, without the long-range forces of Born charges, which need a gap.", "The forces are those of the antiferromagnetic state that was calculated, at 0 K. Heat that the spins carry is left out, and so is their scattering of phonons. That scattering would lower the lattice's part, above all where the spins are disordered.", "In r²SCAN the crystal has no gap, or one of under 0.1 eV. Heat that electrons carry, which is most of a good metal's, is left out, and so is their scattering of phonons. In our test, InAs, InSb and black phosphorus, whose calculated gaps are under 0.1 eV, came within 13% of their measured conductivities. Cu, TiC and θ-TaN came within 15% of the lattice's part in published calculations that have that scattering, but W was 4 times as high. Al was about 2 to 3.5 times as high as published even without it. TiN, HfN, TaC and NbC, which were checked for their high values, were 4 to 9 times as high as published lattice parts.", "The strongest bonds set the cubic forces' share, which says little of a loosely held atom.", "The carriers' medians are weighted by the heat that each mode carries, and that of the free path needn't be the product of the other two. These medians follow whichever modes still carry the heat, so more scattering can raise them.", "Branches are counted from the lowest at each wavevector.", "The phonons' mesh has 729 wavevectors, and a listed mode's share of the heat is that of all its equivalent wavevectors together. The modes nearest Γ also stand for the longer waves that the mesh misses, so their shares, and those of the lowest frequencies, depend on the mesh.", "Tunnelling between branches is in the conductivity, and is left out of the shares of the heat and of the medians.", "An element's sites are numbered in the order in which the structure lists them.", "The heat capacity and the diffusivity too are the vibrations' alone.", "The supercells' electrons are smeared by 0.2 eV, which weakens any anomaly that comes from the Fermi surface.", "Wavevectors q are in the reciprocal axes of the conventional cell.", "The remaining notes are on the crystal's structure and ground state.", "r²SCAN's large moments can open a gap in a chalcogenide or pnictide of Fe, Co or Ni that is really a metal, as FeSe is, though a real gap may also be over twice as wide.", "r²SCAN can choose the wrong magnetic order, or give one to a crystal that really has none."], "caution": "The crystal's structure or ground state is in some doubt; see the notes after the results.", "structure": {"cell": {"a": 7.232, "c": 17.883}, "sites": [["Ni", "3a", 0, 0, 0], ["Ga", "3a", 0, 0, 0.3799], ["V", "9b", 0.1434, 0.8566, 0.8439], ["Se", "3a", 0, 0, 0.2439], ["Se", "3a", 0, 0, 0.7518], ["Se", "9b", 0.1521, 0.8479, 0.0923], ["Se", "9b", 0.1671, 0.8329, 0.5908]], "relaxed_in": "r²SCAN", "starting_structure": "a calculated one, made by putting other elements into a structure from the Materials Project or the Crystallography Open Database and relaxing it with the learned potential PET-OMat"}, "values": {"conductivity_W_per_m_K": 2.7, "conductivity_by_axis_W_per_m_K": {"a": 3.2, "b": 3.2, "c": 1.7}, "isotopically_pure_conductivity_W_per_m_K": 2.7, "conductivity_in_100_nm_grains_W_per_m_K": 1.7, "conductivity_by_axis_within_one_100_nm_grain_W_per_m_K": {"a": 1.9, "b": 1.9, "c": 1.2}, "frequency_below_which_heat_is_carried_in_100_nm_grains_cm-1": {"50%": 47, "90%": 97}, "percent_of_heat_by_the_lowest_three_branches_in_100_nm_grains": 84, "lattice_thermal_diffusivity_mm2_per_s": 1.5, "isochoric_heat_capacity_MJ_per_m3_K": 1.87, "heat_carriers": {"median_free_path_nm": 49, "median_speed_km_per_s": 2.3, "median_lifetime_ps": 18, "percent_of_heat_capacity_that_carries_half_the_heat": 0.51}, "frequency_below_which_heat_is_carried_cm-1": {"50%": 35, "90%": 71}, "percent_of_heat_by_frequency_cm-1": {"0 to 20": 15, "20 to 40": 39, "40 to 60": 30, "60 to 80": 8, "80 to 100": 3, "100 to 120": 2, "over 120": 3}, "percent_of_heat_by_branch": {"1": 25, "2": 37, "3": 28, "4": 1, "5": 1, "6": 1, "7 to 39": 7}, "modes_that_carry_the_most_heat": [{"branch": 3, "at": "q = (1/9, 0, 0)", "equivalent_wavevectors": 6, "frequency_cm-1": 27, "speed_km_per_s": 4.4, "lifetime_ps": 74, "percent_of_heat": 12.0}, {"branch": 2, "at": "q = (1/9, 0, 0)", "equivalent_wavevectors": 6, "frequency_cm-1": 15, "speed_km_per_s": 2.5, "lifetime_ps": 140, "percent_of_heat": 7.6}, {"branch": 1, "at": "q = (1/9, 0, 0)", "equivalent_wavevectors": 6, "frequency_cm-1": 13, "speed_km_per_s": 2.2, "lifetime_ps": 78, "percent_of_heat": 3.1}, {"branch": 1, "at": "q = (0, 1/9, 1/3)", "equivalent_wavevectors": 6, "frequency_cm-1": 22, "speed_km_per_s": 2.5, "lifetime_ps": 63, "percent_of_heat": 3.0}, {"branch": 3, "at": "q = (1/9, 1/9, 0)", "equivalent_wavevectors": 6, "frequency_cm-1": 44, "speed_km_per_s": 3.9, "lifetime_ps": 26, "percent_of_heat": 2.6}, {"branch": 2, "at": "q = (1/9, 1/9, 0)", "equivalent_wavevectors": 6, "frequency_cm-1": 27, "speed_km_per_s": 2.6, "lifetime_ps": 50, "percent_of_heat": 2.2}, {"branch": 1, "at": "q = (1/9, 0, 1/3)", "equivalent_wavevectors": 6, "frequency_cm-1": 18, "speed_km_per_s": 2.2, "lifetime_ps": 57, "percent_of_heat": 2.1}, {"branch": 3, "at": "q = (1/9, 1/9, 1/3)", "equivalent_wavevectors": 12, "frequency_cm-1": 49, "speed_km_per_s": 3.7, "lifetime_ps": 12, "percent_of_heat": 1.9}], "heat_capacity_weighted_anharmonic_linewidth_percent_of_frequency": 2.2, "cubic_forces_at_classical_thermal_displacements_percent_of_harmonic": 18, "four_phonon_percent_of_heat_carrying_phonons_scattering": 6, "tunnelling_percent_of_conductivity": 5}, "ground_state": {"method": "r²SCAN", "program": "dft", "energy_above_hull_meV_per_atom": 5, "magnetic_order": "antiferromagnetic", "kind_of_order_is_decided_in_this_method": false}, "notes_on_the_results": {"notes": ["The conductivity would be 6% higher without four-phonon scattering, and unchanged in the relaxation-time approximation.", "Our own correction for the longest sound waves, which phono3py's mesh samples poorly, gives 15% of the conductivity.", "The grains' walls are taken to scatter every phonon. The conductivity in grains includes 0.13 W/(m K) of tunnelling, which was calculated again with the walls' scattering added to the modes' widths. The values by axis within one grain include tunnelling.", "Tunnelling isn't calculated again for the mean values without four-phonon scattering and with one isotope of each element, but is held at 0.13 W/(m K).", "By the fitted force constants, the lowest optical mode at Γ is 79 cm⁻¹, with 62% of its kinetic energy on Se (40% on Se4 and 10% on Se1), 17% on Ni and 16% on Ga; and the lowest mode of the waves that double the cell, at q = (0, 0, 3/2), is 43 cm⁻¹, moving the atoms mostly perpendicular to c, with 68% of its kinetic energy on Se (29% on Se3 and 20% on Se4) and 26% on V. A mode can be low because its atoms are heavy, so these shares needn't show which atom is held most loosely.", "A separate calculation of its harmonic spectrum, by frozen waves, found no imaginary mode at its own wavevectors.", "The remaining notes are on the crystal's structure and ground state.", "The magnetic order is undecided, since the lowest states are too close to rank with confidence.", "The Ni ions lie on a symmetry axis and, by a rough count from the net moment, may have their d level partly filled, and no run started from a Jahn–Teller distortion that alternates from ion to ion. So r²SCAN could have missed a gap that needs such a distortion, or an order of the orbitals or charges."]}, "run_times": {"this_property": ["Drawing of randomly displaced supercells: 2 s on 4 vCPUs (AMD EPYC).", "r²SCAN single point, 58 runs (spin-polarised): from 93 s (78 atoms, 2×2×2 k-mesh) to 9.0 min (130 atoms, 16 k-points) on 16 vCPUs (AMD EPYC), summing to 3.7 h.", "phono3py and FourPhonon, phonon Boltzmann transport with three-phonon scattering and randomly sampled four-phonon processes, after a fit of force constants to given forces (13 atoms, 729 three-phonon q-points): 4.6 min on 16 vCPUs (AMD EPYC).", "Together these used 60 vCPU-hours."]}}